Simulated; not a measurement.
{"formula": "Er10Mn13C18", "space_group": "I-43m", "property": "Bader charges", "method": {"name": "r²SCAN, with Bader's analysis of the density", "program": "our DFT code", "known_error": "In our tests on ten compounds of lanthanides with 4f in the core, our DFT code's charge on the lanthanide was 0.03 to 0.08 e higher than VASP's, and no other element's differed by more."}, "notes": ["Sites are numbered by element in the order of the structure's list, and are given only where an element's atoms differ by 0.05 e or more.", "A range is over the atoms of one site, which the magnetic order or its distortion makes unlike.", "A Bader charge is not an oxidation state: in a salt it's usually smaller, and in an alloy it also counts how the atoms share the space.", "Our own script averages the atoms' charges, and gives any maximum of the density on a bond between two like atoms of a non-metal or metalloid to those atoms.", "Electrons between the atoms, as in an electride, count as an atom's unless the density has a maximum there.", "The remaining notes are on the crystal's structure and ground state.", "Er is calculated as trivalent, with its 4f electrons held in the core, so their moment and levels are left out. Its PAW file is pslibrary's, regenerated with an added f projector that was set by agreement with VASP.", "r²SCAN can give a metal moments that are too large, or that the real one lacks, and can choose the wrong order."], "caution": "The crystal's structure or ground state is in some doubt; see the notes after the results.", "structure": {"cell": {"a": 10.07}, "sites": [["Er", "8c", 0.2053, 0.2053, 0.2053], ["Er", "12d", 0.25, 0.5, 0], ["Mn", "2a", 0, 0, 0], ["Mn", "24g", 0.0786, 0.0786, 0.7368], ["C", "12e", 0.4312, 0, 0], ["C", "24g", 0.2412, 0.2412, 0.4616]], "relaxed_in": "r²SCAN", "starting_structure": "a calculated one from the Materials Project"}, "values": {"mean_charges_e": {"Er": 1.8, "Mn": 0.59, "C": -1.42}, "charges_of_unlike_sites_e": {"Mn1": 0.5, "Mn2": {"from": 0.55, "to": 0.63}, "C1": -1.07, "C2": -1.6}, "mean_basin_volumes_Å3": {"Er": 13.6, "Mn": 11.2, "C": 12.7}}, "ground_state": {"method": "r²SCAN", "program": "our DFT code", "energy_above_hull_meV_per_atom": 0, "magnetic_order_without_4f_moments": "ferrimagnetic", "kind_of_order_is_decided_in_this_method": false}, "notes_on_the_results": {"notes": ["The remaining notes are on the crystal's structure and ground state.", "The magnetic order is undecided, since the lowest states are too close to rank with confidence.", "A non-collinear magnetic order, of which none was calculated, is likely to be lower.", "In its magnetic order, a distortion shifts atoms by up to 0.07 Å, which is averaged out in the structure that is given."]}, "run_times": {"this_property": ["Our DFT code, r²SCAN single point with Bader charges (41 atoms, 6×6×6 k-mesh, spin-polarised): 20 min on 16 vCPUs (AMD EPYC)."]}}